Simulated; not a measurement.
{"property": "formation energy and charge levels of a defect in a 2D semiconductor or insulator", "host": "monolayer GaTe (GaSe type)", "formula": "GaTe", "defect": "As on a site of Ga", "symbol": "As_Ga", "series": ["Atoms on a site of Ga, in monolayer GaTe, with what is put in changing", "Monolayers with As on the site of a cation, with the host changing"], "method": "Plane-wave PAW DFT in our DFT code, on a free-standing monolayer that repeats only in its plane, with no symmetry and no vibrations. r²SCAN+rVV10 made 84 rough relaxations in a cell of 36 sites at one k-point, from different sites, remade bonds, random moves and net spins, and from the lowest neutral shapes among 120 relaxations in a learned potential. The search had no starts from the learned potential PET-MAD. In 3,051 other cases its starts gave a neutral form over 0.1 eV (4% of a typical gap) below the other first starts' in 1.0%, and such a form of another defect in 2.4%. That test covered only neutral states. r²SCAN+rVV10 relaxed the lowest few at each charge in the main cell of 144 sites at Γ, and HSE06, which has no dispersion here, relaxed the lowest few of those, and each charge's shape at the next. r²SCAN+rVV10 also tried HSE06's lowest. rev-vdW-DF2 relaxed only r²SCAN+rVV10's lowest, or failing that HSE06's. Each of these three functionals has its own lattice, which is held. Forces were brought under 0.025 eV/Å. The charges from −2 to +2 were tried. The screened hybrid is a single point on HSE06's structure. It is r²SCAN with a share of exact exchange that follows the sheet's calculated screening, from 11% at short range to 100% at long range. Spin–orbit coupling is only in the values that name it, which are single points with any moment along the normal. Each listed charge's lowest state in the main cell was tested by our DFT code's search for lower electronic states. A charged cell is corrected to a lone defect by our own form of the dielectric-slab correction (after Komsa and others, Phys. Rev. X 4, 031044), with r²SCAN+rVV10's static polarisabilities and the far atoms' potentials.", "lab_check_and_known_error": "This kind missed its lab check for levels, sites and ionisation energies, and passed it for the type of doping. The levels were measured by tunnelling in Mo and W dichalcogenides on substrates, while these sheets are free, and are themselves uncertain by 0.1 to 0.35 eV. With spin–orbit shifts added, HSE06's one-electron levels missed 21 measured depths by 0.30 eV on average (14% of the gap, against a mark of 10%), mostly by being shallower, and ordered 87% of clearly different pairs rightly. Its charge transition levels missed 12 by 0.29 eV (15%), the screened hybrid's by 0.27 (14%), and both ordered only 55% rightly. HSE06 had the measured type of doping in 24 of 26 cases, and the site, shape or spin in 10 of 14, some of them measured on thicker crystals, and two hosts' ionisation energies missed by 3% on average. Before doubtful measurements were set aside those were 25 of 29, 10 of 15 and, for three hosts, 6%. No formation energy was checked against a measurement. In r²SCAN+rVV10, and mostly in Mo and W dichalcogenides, a cell about twice as large moved formation energies and levels by 0.02 eV on average (under 1% of the mean energy or gap), though a shallow carrier's can move by 0.2. In that functional VASP repeated 49 formation energies to 0.02 eV on average (0.7% of their mean size), and 99 levels to under 0.01 eV (0.3% of the gap). In 59 cases from across this kind, a search with three times the starts found an HSE06 state that was over 0.1 eV lower (4% of a typical gap) at 10 of 195 charges, by up to 0.85 eV, though at none in a Mo or W dichalcogenide.", "definitions": "A defect counts as named while its guests stay near their sites and no other atom leaves its own by most of a bond. Other defects of the same atoms, such as swaps, weren't searched in full. Charge transition levels are thermodynamic, between the lowest shapes and spins found at each charge, and include the weakly screened energy of charging a sheet in vacuum. Of the band gaps, only the screened hybrid's and G₀W₀'s have that energy too, so a level just beyond another method's edge (a negative depth) can be inside a free sheet's gap. The screened hybrid's depths can be a few tenths of an eV too large, as its gap is mostly wider than G₀W₀'s and lacks spin–orbit coupling. A substrate or a dielectric would narrow the gap, and make donors and acceptors shallower. A carrier spreads over the cell if its mean weight on the outer half of the atoms is over 60% of that on all. A charge that is only such a carrier isn't counted, and a method that doesn't hold a charge has no value for its levels. A defect that is positive at mid-gap acts as a donor, and one that is negative as an acceptor, while a neutral one may still be a deep trap. There two charges are given where a level lies within 0.1 eV, and a neutral defect's spread carrier counts as given up. The screening length is 2π times the in-plane polarisability. One-electron levels are Kohn–Sham eigenvalues above that method's valence band, aligned by the far atoms with no charge correction. They're among the ten bands on either side of the last filled one, less those that spread over the cell. Without spin or spin–orbit coupling each holds two electrons. HSE06's solid reservoirs have r²SCAN+rVV10's cells, which are scaled to its own minimum unless they hold layers, chains or molecules. In a limit that is rich in one of the host's elements, the monolayer sets the other's, and no further compound is considered. A method in which the monolayer is unstable against its elements has no such limits. Heights count from the bent sheet, and nearest atoms are in Å from the defect's middle, with z along the normal. Moments are Hirshfeld's. A small v is a vacancy.", "notes": ["In the screened hybrid the charge +2 isn't listed as stable, since it's the lowest only at Fermi levels where the perfect sheet itself traps carriers, or within 0.05 eV of those.", "In HSE06 the charge -1 is stable over less than 0.15 eV, which is within the method's error."], "host_values": {"lattice_constants_Å": {"HSE06": [4.091], "r²SCAN+rVV10": [4.064], "rev-vdW-DF2": [4.107]}, "bonds_in_HSE06_Å": {"Ga–Ga": [2.45], "Ga–Te": [2.67]}, "band_gap_eV": {"HSE06": 2.17, "screened hybrid": 2.83, "r²SCAN+rVV10": 1.85, "rev-vdW-DF2": 1.45, "r²SCAN+rVV10 with spin–orbit coupling": 1.71, "G₀W₀ from r²SCAN, on HSE06's structure": 2.87}, "valence_band_from_the_vacuum_eV": {"HSE06": -5.73, "screened hybrid": -6.09, "r²SCAN+rVV10": -5.54, "rev-vdW-DF2": -5.5, "r²SCAN+rVV10 with spin–orbit coupling": -5.41}, "static_screening_length_in_r²SCAN+rVV10_Å": 44.5, "carriers_trapped_by_the_perfect_sheet": {"about": "In the same cells and methods, the sheet with no defect was searched for a pair of holes or of electrons that traps itself, from joined atoms and broken bonds, and in HSE06 for a single carrier, from a few distortions. A positive depth means that they are lower trapped than in the band, and a negative one that the state is metastable. No barrier to trapping was calculated, and none of this was checked against a measurement.", "states": [{"carriers": "a hole", "structure_in_HSE06": "No bond is made or broken. The largest moment is 0.07 μB, on Te.", "transition": "(+1/0)", "above_the_valence_band_eV": {"HSE06": -0.29, "screened hybrid": 0.07}}]}, "formation_energy_eV_per_formula_unit": {"HSE06": -0.93, "r²SCAN+rVV10": -0.72, "rev-vdW-DF2": -0.58}}, "formation_energy_when_neutral_eV": {"from solid As (R-3m) and solid Ga (Cmce)": {"HSE06": 1.83, "r²SCAN+rVV10": 1.82, "rev-vdW-DF2": 1.63}, "on the two limits": "They are lower bounds, since a guest's own compounds with the host's elements may form first, which can raise them by several eV.", "Ga-rich, with As from solid As (R-3m)": {"HSE06": 1.83, "r²SCAN+rVV10": 1.82, "rev-vdW-DF2": 1.63}, "Te-rich, with As from solid As (R-3m)": {"HSE06": 0.9, "r²SCAN+rVV10": 1.1, "rev-vdW-DF2": 1.06}}, "charge_with_the_Fermi_level_at_mid_gap": {"HSE06": "0", "screened hybrid": "0", "r²SCAN+rVV10": "0", "rev-vdW-DF2": "0"}, "charges_stable_within_the_gap": {"HSE06": [1, 0, -1], "screened hybrid": [1, 0, -1, -2]}, "charge_transition_levels": [{"transition": "(+2/+1)", "from_the_vacuum_eV": {"HSE06": -5.9, "screened hybrid": -6.02, "r²SCAN+rVV10": -5.96, "rev-vdW-DF2": -6.04, "r²SCAN+rVV10 with spin–orbit coupling": -5.94}, "above_the_valence_band_eV": {"HSE06": -0.17, "screened hybrid": 0.07, "r²SCAN+rVV10": -0.42, "rev-vdW-DF2": -0.54, "r²SCAN+rVV10 with spin–orbit coupling": -0.53}, "below_the_conduction_band_eV": {"HSE06": 2.35, "screened hybrid": 2.77, "r²SCAN+rVV10": 2.27, "rev-vdW-DF2": 1.99, "r²SCAN+rVV10 with spin–orbit coupling": 2.24}, "notes_on_the_results": {"caution": ["In HSE06 and the screened hybrid the perfect sheet's own level for trapped holes is deeper than this one or within 0.2 eV of it, so in this step the defect holds them little better, if at all."]}}, {"transition": "(+1/0)", "from_the_vacuum_eV": {"HSE06": -5.35, "screened hybrid": -5.37, "r²SCAN+rVV10": -5.3, "rev-vdW-DF2": -5.31, "r²SCAN+rVV10 with spin–orbit coupling": -5.29}, "above_the_valence_band_eV": {"HSE06": 0.38, "screened hybrid": 0.72, "r²SCAN+rVV10": 0.24, "rev-vdW-DF2": 0.19, "r²SCAN+rVV10 with spin–orbit coupling": 0.12}, "below_the_conduction_band_eV": {"HSE06": 1.79, "screened hybrid": 2.11, "r²SCAN+rVV10": 1.61, "rev-vdW-DF2": 1.26, "r²SCAN+rVV10 with spin–orbit coupling": 1.59}}, {"transition": "(0/-1)", "from_the_vacuum_eV": {"HSE06": -3.69, "screened hybrid": -3.77, "r²SCAN+rVV10": -3.74, "rev-vdW-DF2": -3.84, "r²SCAN+rVV10 with spin–orbit coupling": -3.74}, "above_the_valence_band_eV": {"HSE06": 2.04, "screened hybrid": 2.31, "r²SCAN+rVV10": 1.8, "rev-vdW-DF2": 1.66, "r²SCAN+rVV10 with spin–orbit coupling": 1.67}, "below_the_conduction_band_eV": {"HSE06": 0.13, "screened hybrid": 0.52, "r²SCAN+rVV10": 0.05, "rev-vdW-DF2": -0.2, "r²SCAN+rVV10 with spin–orbit coupling": 0.04}}, {"transition": "(-1/-2)", "from_the_vacuum_eV": {"HSE06": -3.49, "screened hybrid": -3.49, "r²SCAN+rVV10": -3.44, "rev-vdW-DF2": -3.61, "r²SCAN+rVV10 with spin–orbit coupling": -3.45}, "above_the_valence_band_eV": {"HSE06": 2.24, "screened hybrid": 2.6, "r²SCAN+rVV10": 2.1, "rev-vdW-DF2": 1.89, "r²SCAN+rVV10 with spin–orbit coupling": 1.96}, "below_the_conduction_band_eV": {"HSE06": -0.06, "screened hybrid": 0.23, "r²SCAN+rVV10": -0.25, "rev-vdW-DF2": -0.44, "r²SCAN+rVV10 with spin–orbit coupling": -0.25}}], "agreement_of_the_methods": "HSE06, r²SCAN+rVV10 and rev-vdW-DF2 agree on the sign of the formation energy from the elements, and span 0.20 eV, or 11% of the largest. HSE06, screened hybrid, r²SCAN+rVV10 and rev-vdW-DF2 agree on its charge at mid-gap. From the vacuum, the 4 functionals' (+2/+1) levels span 0.14 eV, or 6% of HSE06's gap. From the vacuum, the 4 functionals' (+1/0) levels span 0.07 eV, or 3% of HSE06's gap. From the vacuum, the 4 functionals' (0/-1) levels span 0.15 eV, or 7% of HSE06's gap. From the vacuum, the 4 functionals' (-1/-2) levels span 0.17 eV, or 8% of HSE06's gap.", "states": [{"charge": 2, "method": "HSE06", "net_spin_μB": 0, "structure": "One As lies 0.07 Å inwards from a site of Ga, with 3 Te at 2.62 Å and 1 Ga at 2.64 Å.", "Bader_charges_e": ["As -0.10"], "one_electron_levels_in_the_gap_eV": {"HSE06": ["0.99: empty, 63% on Te, 21% on Ga, 15% on As", "1.91 (×2): empty, 49% on Te, 27% on Ga, 24% on As"], "r²SCAN+rVV10 with spin–orbit coupling": ["0.49 (×2): empty", "1.36 (×4): empty"]}, "charge_correction_eV": 2.63, "nearest_atoms": ["As 0.00 0.00 1.07", "Te 2.00 -1.15 2.30", "Te 0.00 2.31 2.30", "Te -2.00 -1.16 2.30", "Ga 0.00 0.00 -1.57"]}, {"charge": 1, "method": "HSE06", "net_spin_μB": 1, "structure": "One As lies 0.05 Å sideways from a site of Ga, with 1 Ga at 2.57 Å and 3 Te at 2.64 (×2) and 2.90 Å.", "largest_moments_μB": ["Te 0.38", "As 0.14", "Ga 0.08", "Te 0.07", "Te 0.07"], "Bader_charges_e": ["As -0.08"], "one_electron_levels_in_the_gap_eV": {"HSE06": ["0.32: up, filled, 64% on Te, 19% on Ga, 17% on As", "1.92: up, empty, 50% on Te, 27% on As, 23% on Ga", "2.10: up, empty, 52% on Te, 33% on Ga, 16% on As", "1.10: down, empty, 65% on Te, 21% on Ga, 14% on As", "2.09: down, empty, 53% on Te, 30% on Ga, 17% on As"], "r²SCAN+rVV10 with spin–orbit coupling": ["0.19: filled", "0.68: empty", "1.40: empty", "1.56 (×2): empty", "1.64: empty"]}, "charge_correction_eV": 0.66, "nearest_atoms": ["As 0.00 0.00 1.24", "Ga -0.12 0.07 -1.33", "Te -0.10 2.39 2.36", "Te -2.12 -1.11 2.36", "Te 2.20 -1.27 2.62", "Ga 2.05 -3.58 1.28", "Ga 4.12 0.02 1.28", "Ga -2.06 -3.58 1.19", "Ga 2.07 3.58 1.19"], "next_states_found": [{"higher_by_eV": {"HSE06": 0.5}, "net_spin_μB": 1, "structure": "One As lies 0.57 Å inwards and 1.28 Å sideways from a site of Ga, with 1 Ga at 2.46 Å and 2 Te at 2.62 Å. From it, that site's other neighbours are 1 Te at 3.92 Å."}]}, {"charge": 0, "method": "HSE06", "net_spin_μB": 0, "structure": "One As lies 0.64 Å inwards and 1.37 Å sideways from a site of Ga, with 1 Ga at 2.44 Å and 2 Te at 2.61 Å. From it, that site's other neighbours are 1 Te at 4.17 Å.", "Bader_charges_e": ["As -0.17"], "one_electron_levels_in_the_gap_eV": {"HSE06": ["0.13: filled, 75% on Te, 21% on Ga", "2.07: empty, 57% on Te, 33% on Ga, 10% on As"], "r²SCAN+rVV10 with spin–orbit coupling": ["0.15 (×2): filled", "1.58 (×2): empty"]}, "nearest_atoms": ["As 0.59 0.34 0.55", "Ga -0.65 -0.37 -1.42", "Te -0.57 1.93 2.28", "Te 1.38 -1.46 2.28", "Te -2.61 -1.51 2.49", "Ga 3.62 -0.35 1.26", "Ga 1.50 3.31 1.25", "Ga 3.52 -0.32 -1.20", "Ga 1.48 3.21 -1.21", "Te -0.58 2.06 -2.52", "Te 1.50 -1.53 -2.52", "Te 3.51 2.03 2.48", "Ga -4.63 -0.42 1.31", "Ga -2.68 -3.80 1.31", "Ga -2.70 3.17 1.13", "Ga 1.40 -3.93 1.13"], "next_states_found": [{"higher_by_eV": {"HSE06": 0.09}, "net_spin_μB": 0, "structure": "One As lies 0.11 Å inwards and 0.10 Å sideways from a site of Ga, with 1 Ga at 2.49 Å and 2 Te at 2.63 Å. From it, that site's other neighbours are 1 Te at 3.37 Å. The sheet bends by 0.2 Å across the cell."}]}, {"charge": -1, "method": "HSE06", "net_spin_μB": 1, "structure": "One As lies 0.58 Å inwards and 1.23 Å sideways from a site of Ga, with 1 Ga at 2.41 Å and 2 Te at 2.61 and 3.02 Å. From it, that site's other neighbours are 1 Te at 4.06 Å.", "largest_moments_μB": ["As 0.38", "Te 0.31", "Te 0.08"], "Bader_charges_e": ["As -0.26"], "one_electron_levels_in_the_gap_eV": {"HSE06": ["0.02: up, filled, 62% on Te, 37% on Ga", "0.32: up, filled, 74% on Te, 18% on Ga, 8% on As", "1.03: up, filled, 53% on Te, 31% on As, 16% on Ga", "0.03: down, filled, 62% on Te, 37% on Ga", "0.40: down, filled, 69% on Te, 17% on Ga, 13% on As", "2.02: down, empty, 52% on Te, 27% on Ga, 22% on As"], "r²SCAN+rVV10 with spin–orbit coupling": ["0.33: filled", "0.39: filled", "0.91: filled", "1.56: empty"]}, "charge_correction_eV": 0.66, "nearest_atoms": ["As 0.03 -0.61 0.66", "Ga -0.16 0.60 -1.42", "Te -2.01 -0.50 2.29", "Te -0.06 2.96 2.57", "Te 2.20 -0.66 2.76", "Ga 2.08 -2.90 1.36", "Ga -2.10 -2.93 1.20", "Ga 2.01 -2.88 -1.10", "Ga -2.07 -2.88 -1.25", "Te 2.04 -0.58 -2.47", "Te -0.05 -4.10 2.48", "Ga 1.91 4.10 1.35", "Te -2.19 -0.62 -2.69", "Ga -1.97 4.13 1.30", "Ga 4.03 0.58 1.34", "Ga -4.10 0.66 1.09"], "next_states_found": [{"higher_by_eV": {"HSE06": 0.02}, "net_spin_μB": 1, "structure": "One As lies 0.28 Å inwards and 0.49 Å sideways from a site of Ga, with 1 Ga at 2.43 Å and 1 Te at 2.61 Å. From it, that site's other neighbours are 2 Te at 3.18 and 3.34 Å. The sheet bends by 0.2 Å across the cell."}, {"higher_by_eV": {"HSE06": 0.27}, "net_spin_μB": 1, "structure": "One As lies 0.24 Å inwards and 0.64 Å sideways from a site of Ga, with 2 Ga at 2.44 and 2.50 Å and 1 Te at 2.60 Å. From it, that site's other neighbours are 2 Te at 3.44 and 3.66 Å. Of the host's atoms, these have drawn apart: Ga–Te from 2.67 to 4.00 Å. The sheet bends by 0.2 Å across the cell."}]}, {"charge": -2, "method": "HSE06", "net_spin_μB": 0, "structure": "One As lies 0.31 Å inwards and 0.58 Å sideways from a site of Ga, with 2 Ga at 2.42 and 2.54 Å and 1 Te at 2.60 Å. From it, that site's other neighbours are 2 Te at 3.44 and 3.67 Å. Of the host's atoms, these have drawn apart: Ga–Te from 2.67 to 3.58 Å. The sheet bends by 0.2 Å across the cell.", "Bader_charges_e": ["As -0.34"], "one_electron_levels_in_the_gap_eV": {"HSE06": ["0.04: filled, 62% on Te, 35% on Ga", "0.07: filled, 62% on Te, 37% on Ga", "0.32: filled, 73% on Te, 22% on Ga, 5% on As", "0.66: filled, 61% on Te, 21% on Ga, 17% on As", "0.74: filled, 77% on Te, 16% on Ga, 7% on As"], "r²SCAN+rVV10 with spin–orbit coupling": ["0.03 (×4): filled", "0.31 (×2): filled", "0.61 (×2): filled", "0.67 (×2): filled"]}, "charge_correction_eV": 2.63, "nearest_atoms": ["As 0.00 0.00 0.93", "Ga -0.34 0.33 -1.45", "Te -2.18 -0.59 2.22", "Ga 1.24 -2.20 1.21", "Te -0.27 3.10 2.88", "Te 2.38 -0.96 3.22", "Ga -2.33 -3.00 1.12", "Ga 3.80 0.41 1.54", "Ga 1.70 4.01 1.47", "Ga 1.87 -2.89 -1.07", "Ga -2.12 4.06 1.36", "Te 1.90 -0.63 -2.56", "Ga -4.26 0.60 1.06"], "next_states_found": [{"higher_by_eV": {"HSE06": 0.1}, "net_spin_μB": 0, "structure": "One As lies 0.41 Å inwards and 0.83 Å sideways from a site of Ga, with 2 Ga at 2.42 and 2.53 Å and 1 Te at 2.65 Å. From it, that site's other neighbours are 2 Te at 3.38 and 3.72 Å. Of the host's atoms, these have drawn apart: Ga–Te from 2.67 to 3.59 Å. The sheet bends by 0.2 Å across the cell."}]}], "lowest_neutral_shapes_of_the_search": [{"method": "r²SCAN+rVV10, roughly, in the small cell", "above_the_lowest_eV": 0.0, "net_spin_μB": 0, "structure": "One As lies 0.14 Å inwards and 0.30 Å sideways from a site of Ga, with 1 Ga at 2.48 Å and 2 Te at 2.64 and 2.66 Å. From it, that site's other neighbours are 1 Te at 3.22 Å."}, {"method": "r²SCAN+rVV10, roughly, in the small cell", "above_the_lowest_eV": 0.03, "net_spin_μB": 0, "structure": "One As lies 0.07 Å outwards and 0.38 Å sideways from a site of Ga, with 1 Ga at 2.52 Å and 3 Te at 2.68, 2.76 and 2.90 Å."}, {"method": "r²SCAN+rVV10, roughly, in the small cell", "above_the_lowest_eV": 0.11, "net_spin_μB": 0, "structure": "One As lies 0.60 Å inwards and 1.33 Å sideways from a site of Ga, with 1 Ga at 2.42 Å and 2 Te at 2.62 Å. From it, that site's other neighbours are 1 Te at 4.03 Å."}, {"method": "r²SCAN+rVV10, roughly, in the small cell", "above_the_lowest_eV": 0.23, "net_spin_μB": 0, "structure": "One Ga lies 1.20 Å inwards and 0.98 Å sideways from a site of Ga, with 1 As at 2.32 Å and 2 Te at 2.55 Å. From it, that site's other neighbours are 2 Te at 3.65 Å. One As lies 1.20 Å inwards and 1.35 Å sideways from a site of Ga, with 1 Ga at 2.32 Å and 4 Te at 2.92 (×2), 2.98 and 3.00 Å. From it, that site's other neighbours are 1 Te at 4.19 Å. Those two sites are 2.42 Å apart, one above the other."}], "run_times": ["r²SCAN+rVV10 single point in our DFT code (36 atoms): 15 s on 4 vCPUs (AMD EPYC).", "r²SCAN+rVV10 rough relaxations of the search, up to eight in turn, in our DFT code, 17 runs (36 atoms): 42 to 944 s each on 4 vCPUs (AMD EPYC 9755).", "relaxations with a learned potential, and not DFT (36 atoms): 2 s on one shared H100.", "r²SCAN+rVV10 single point in our DFT code, 7 runs (144 atoms): 76 to 427 s each on 16 vCPUs (AMD EPYC, AMD EPYC 9755).", "r²SCAN+rVV10 relaxation in our DFT code, 8 runs (144 atoms): 248 to 633 s each on 16 vCPUs (AMD EPYC 9755, Intel Xeon 6975P-C).", "r²SCAN+rVV10 relaxation in our DFT code, in which at least one calculation stopped for want of memory, 4 runs (144 atoms): 502 to 642 s each on 16 vCPUs (AMD EPYC 9755, Intel Xeon 6975P-C).", "r²SCAN+rVV10 relaxation in our DFT code, 4 runs (144 atoms): 20 to 22 s each on one H100.", "HSE06 single point in our DFT code (144 atoms): 19 s on one H200.", "HSE06 relaxation in our DFT code, 20 runs (144 atoms): 17 to 65 s each on one H100.", "HSE06 search for a lower electronic state in our DFT code, 8 runs (144 atoms): 51 to 67 s each on one H100.", "r²SCAN+rVV10 search for a lower electronic state in our DFT code, in which at least one calculation stopped for want of memory, 4 runs (144 atoms): 379 to 531 s each on 16 vCPUs (AMD EPYC 9755).", "r²SCAN+rVV10 search for a lower electronic state in our DFT code, 4 runs (144 atoms): 17 to 23 s each on one H100.", "screened hybrid single point in our DFT code (144 atoms): 62 s on one H200.", "screened hybrid single point with a search for a lower electronic state in our DFT code, 5 runs (144 atoms): 88 to 206 s each on one H100.", "rev-vdW-DF2 single point in our DFT code (144 atoms): 58 s on 16 vCPUs (AMD EPYC).", "rev-vdW-DF2 relaxation with a search for a lower electronic state in our DFT code, 5 runs (144 atoms): 247 to 894 s each on 16 vCPUs (AMD EPYC 9755).", "r²SCAN+rVV10 spin–orbit single point in our DFT code (144 atoms): 23 s on one H200.", "r²SCAN+rVV10 spin–orbit single point with a search for a lower electronic state in our DFT code, 5 runs (144 atoms): 18 to 66 s each on one H100.", "r²SCAN+rVV10 search for a lower electronic state in our DFT code, 3 runs (144 atoms): 757 to 962 s each on 16 vCPUs (AMD EPYC 9755, Intel Xeon 6975P-C)."]}